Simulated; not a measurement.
{"material": "amorphous Si₃₇Al₃₅La₂₈ oxide", "nominal_atomic_percent": {"Al": 13.04, "La": 10.43, "O": 62.76, "Si": 13.78}, "how_its_cells_were_made": "The learned potential PET-MAD-S 1.6 cooled 6 melts of about 102 atoms (starting temperature 3900 to 4400 K) at 85 to 96 K/ps, with its pressure corrected to DFT's, to 45% of their starting temperature, and then to 300 K in a few ps. VASP, in r²SCAN+rVV10 without spin, then relaxed each glass's atoms and volume at 0 K. Springs kept the hot anions from pairing. So fast a quench leaves more disorder than a real glass has, and the composition may really crystallise or unmix.", "cells": 6, "density": {"method": "The volume that VASP's r²SCAN+rVV10 gave after the learned potential's quench.", "known_error": "It was 4% from the measured density (root mean square) in 45 oxide glasses and dense films.", "g_per_cm3": 3.94}, "thermal_conductivity": {"method": "Calculated by the harmonic theory of Allen and Feldman, in r²SCAN+rVV10 without spin, by our plane-wave PAW DFT code. That relaxed each cell's atoms again at its volume, to 0.003 eV/Å, and found its force constants by perturbation theory, at 500 eV and Γ. They were interpolated to 4×4×4 wavevectors, with the long-ranged forces of the Born charges. A mode's diffusivity sums its couplings to the others by the heat flux, and we gave that sum's delta function a Gaussian's standard deviation of 1.3 meV, which is four spacings of the lower half of the modes. The modes have Bose–Einstein statistics, and the structure is frozen at every temperature. Anharmonicity, the long free paths of sound waves, any electrons' heat and a film's interfaces are left out.", "known_error": "It usually reads low, and it failed its check on films. For about 55 bulk oxide glasses at room temperature, it gave a median 0.8 of the measured value, and 0.65 to 1.1 for eight in ten. About a quarter of those were measured as diffusivities, which we multiplied by our own heat capacities. For 19 oxide and nitride films the median was 0.8 too, but that range was 0.5 to 1.6, and it predicted the changes between one laboratory's films no better than assuming none. In–Zn and In–Ga–Zn oxides read 0.45 to 0.75, and no oxide of Hf or Zr could be checked. Other temperatures are nearly unchecked, and the cold values can be much lower still, as Si₃N₄'s was at 100 K.", "numerical_tests": "In tests on three to fourteen oxide cells each, other k-points, a higher cutoff or HSE06 moved the value at 300 K by under 2%. Twice the atoms moved Al₂O₃'s by 2%, and SiO₂'s by −1 ± 8%. VASP's force constants, with our own sum, agreed within 3% in two cells.", "cautions": ["Some of these results are doubtful; see the notes after them."], "at_300_k_w_per_m_k": 0.756, "its_standard_error_over_the_cells": 0.008, "by_cell_at_300_k_w_per_m_k": {"1": 0.767, "2": 0.76, "3": 0.734, "4": 0.774, "5": 0.726, "6": 0.772}, "thermal_diffusivity_at_300_k_mm2_per_s": 0.366, "by_temperature_w_per_m_k": {"100 K": 0.372, "150 K": 0.519, "200 K": 0.625, "250 K": 0.7, "300 K": 0.756, "400 K": 0.828, "500 K": 0.871, "600 K": 0.898}, "notes_on_the_results": {"cautions": ["In cell 6, some interpolated modes away from Γ are imaginary, and are left out."]}}, "minimum_thermal_conductivity": {"method": "Cahill and Pohl's formula, for comparison, with the speeds of sound from Voigt's averages of VASP's r²SCAN+rVV10 elastic constants. For those a learned potential proposed how the ions follow a strain.", "known_error": "For about 75 oxides and nitrides, the value at 300 K was a median 1.0 times the measured one, and 0.7 to 1.6 for eight in ten. Such cells' Young's moduli average about a fifth under the measured ones, so the speeds are probably a tenth low.", "longitudinal_and_transverse_speeds_km_per_s": [5.47, 2.92], "at_300_k_w_per_m_k": 0.98, "at_high_temperature_w_per_m_k": 1.1}, "thermodynamics": {"method": "Our harmonic sums over the same r²SCAN+rVV10 modes of our DFT code, at constant volume.", "known_error": "They weren't checked against measurements. They leave out anharmonicity, expansion, the glass transition and the configurational entropy.", "heat_capacity_j_per_g_k": {"100 K": 0.207, "150 K": 0.313, "200 K": 0.399, "250 K": 0.469, "300 K": 0.524, "400 K": 0.603, "500 K": 0.653, "600 K": 0.686}, "vibrational_entropy_at_300_k_j_per_k_and_mole_of_atoms": 17.1, "zero_point_energy_mev_per_atom": 85.9}, "vibrations": {"method": "Our sums over the same harmonic r²SCAN+rVV10 modes and Allen–Feldman diffusivities of our DFT code, with the cells pooled. A participation ratio is 1 where all atoms share a mode's energy equally.", "known_error": "They weren't checked against measurements. In four cells of various glasses, VASP's wavenumbers agreed within about 5 cm⁻¹ (root mean square). So small a cell describes the lowest band poorly, and overstates a localised mode's participation ratio.", "columns": ["per cent of the modes", "their mean diffusivity in mm²/s", "per cent of the conductivity at 300 K", "their mean participation ratio at Γ", "per cent of the infrared intensity at Γ, by the Born charges of every cell"], "by_wavenumber_per_cm": {"0 to 100": [8.1, 0.591, 19.3, 0.17, 1.2], "100 to 200": [15.3, 0.434, 25.9, 0.37, 4.9], "200 to 300": [13.8, 0.372, 18.6, 0.43, 5.7], "300 to 400": [13.0, 0.355, 14.9, 0.43, 8.4], "400 to 500": [11.6, 0.313, 10.2, 0.41, 12.2], "500 to 600": [8.3, 0.266, 5.2, 0.34, 7.3], "600 to 700": [6.6, 0.201, 2.5, 0.26, 7.3], "700 to 800": [4.9, 0.134, 1.0, 0.16, 8.4], "800 to 900": [5.3, 0.111, 0.7, 0.1, 14.5], "900 to 1000": [7.2, 0.14, 0.9, 0.14, 16.0], "1000 to 1100": [4.7, 0.195, 0.6, 0.11, 10.8], "1100 to 1200": [1.2, 0.143, 0.1, 0.06, 2.9], "1200 to 1300": [0.1, 0.029, 0.0, 0.02, 0.3]}}, "dielectric_response": {"method": "Perturbation theory in r²SCAN+rVV10 by our DFT code, on a shifted 2×2×2 mesh, with the ions' part from the harmonic modes at Γ. One soft mode can dominate that part in a cell, so these are medians over every cell.", "known_error": "These weren't themselves checked against measurements. In 356 oxide cells both constants were a median 2% above those of a method in VASP, whose static constant erred by about 25% against measured oxides. That one was 1.6 to 1.8 times too high for five of nine films with much La or Zr, and only 0.4 to 0.6 of the four highest measured constants, those of Nb₂O₅, SrTa₂O₆, LaLuO₃ and a bismuth borate.", "electronic_dielectric_constant": 2.99, "static_dielectric_constant": 10.8, "mean_born_charges_e": {"Al": 2.73, "La": 3.94, "O": -1.92, "Si": 3.17}}, "run_times": ["r²SCAN+rVV10 relaxation, perturbation theory with a field and Allen–Feldman sums in our DFT code, 6 runs (102 atoms): 432 to 665 s each on 16 vCPUs (AMD EPYC)."]}